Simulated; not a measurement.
{"formula": "Na3Cd2TcO6", "space_group": "C2/m", "property": "effective masses", "method": {"name": "r²SCAN without spin–orbit coupling or phonons, as the bare bands' conductivity masses, averaged over each edge's carriers at 300 K", "program": "The DFT code and BoltzTraP2 26.3.1"}, "notes": ["A carrier's mass is the harmonic mean over directions.", "The distance to the next band is the least at one k-point, among the states within 0.1 eV of the edge.", "The masses are averaged over magnetic domains.", "The moments are held in their order, which a real crystal may have lost at 300 K. Another order, even of nearly the same energy, can halve or double a heavy mass.", "The remaining notes are on the crystal's structure and ground state.", "r²SCAN can choose the wrong magnetic order, or give one to a crystal that really has none."], "caution": "Some of these results are doubtful; see the notes after them.", "structure": {"cell": {"a": 5.667, "b": 9.784, "c": 5.681, "beta": 110.15}, "sites": [["Na", "2a", 0, 0, 0], ["Na", "4g", 0, 0.3317, 0], ["Cd", "4h", 0, 0.1682, 0.5], ["Tc", "2d", 0, 0.5, 0.5], ["O", "4i", 0.2834, 0, 0.7054], ["O", "8j", 0.2168, 0.3543, 0.7173]], "relaxed_in": "r²SCAN", "starting_structure": "a calculated one from the Alexandria database"}, "values": {"electron_mass_mₑ": 4.4, "electron_masses_by_direction_mₑ": {"along b": 2.7, "along a": 3.4, "normal to the ab plane": 42}, "electron_density_of_states_mass_mₑ": 7.7, "effective_density_of_conduction_states_at_300_K_per_cm3": 5.4e+20, "distance_to_the_next_conduction_band_of_its_spin_eV": 0.79, "hole_mass_mₑ": 4.1, "hole_masses_by_direction_mₑ": {"along a": 2.5, "along b": 3.2, "normal to the ab plane": 42}, "hole_density_of_states_mass_mₑ": 8.1, "effective_density_of_valence_states_at_300_K_per_cm3": 5.8e+20, "distance_to_the_next_valence_band_of_its_spin_eV": 0.0}, "ground_state": {"method": "r²SCAN", "program": "dft", "energy_above_hull_meV_per_atom": 29, "magnetic_order": "antiferromagnetic"}, "notes_on_the_results": {"notes": ["The gap of these bands, 0.35 eV, is well under HSE06's, 1.62, but HSE06 can overstate the gaps of such compounds, so either may be the nearer.", "The real crystal may be a metal, without these band edges.", "The magnetic cell is twice as large as the crystal's primitive cell. That folds the bands, so the next band can be the same one, brought from another wavevector.", "The remaining notes are on the crystal's structure and ground state.", "In its magnetic order, a distortion strains the crystal by up to 0.3% and shifts atoms by up to 0.04 Å, which is averaged out in the structure that is given.", "Without a U, the gap in r²SCAN of a compound with moments on an open d shell can be several times too narrow."], "on_the_method": {"known_error": "We have no test on magnets or on bands as narrow as its electrons' and holes', whose masses depend strongly on the functional, and whose real carriers often hop as small polarons."}}, "run_times": {"this_property": ["r²SCAN single point with band energies, 6 runs (24 atoms, 144 k-points, spin-polarised): from 29 s (bands at 2 k-points) to 2.3 min (bands at 320 k-points) on 16 vCPUs (Intel Xeon), summing to 9.5 min.", "BoltzTraP2, band interpolation and Boltzmann transport (24 atoms, 6 bands, 625 irreducible k-points): 8 s on 4 vCPUs (Intel Xeon).", "Together these used 2.5 vCPU-hours."]}}